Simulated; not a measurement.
{"formula": "ScRhAuZn", "space_group": "I-4m2", "property": "Mössbauer parameters", "of": {"nucleus": "197Au"}, "method": {"name": "r²SCAN", "program": "dft", "known_error": "Those of linear gold(I) were 11 to 38% too small, and those of square-planar gold(III) up to 1.9 mm/s off, most of all where the measured one is near zero."}, "notes": ["Spin–orbit coupling is left out, which can move the gradients at and beside Au. In our tests it moved some heavy elements' by next to nothing, and Bi's in Bi₂Se₃ by over half.", "The line was fitted to shifts from −1.47 to +2.45 mm/s, so one outside that range may be further off."], "values": {"sites": {"Au": {"isomer_shift_mm_per_s": null, "quadrupole_splitting_mm_per_s": 1.55, "Vzz_1e21_V_per_m2": 14.6, "asymmetry": 0, "Vzz_axis": "along c"}}}, "structure": {"cell": {"a": 4.115, "c": 7.485}, "sites": [["Sc", "2a", 0, 0, 0], ["Rh", "2c", 0, 0.5, 0.25], ["Au", "2d", 0, 0.5, 0.75], ["Zn", "2b", 0, 0, 0.5]], "relaxed_in": "r²SCAN", "starting_structure": "a calculated one from the Alexandria database"}, "ground_state": {"method": "r²SCAN", "program": "dft", "energy_above_hull_meV_per_atom": 69, "magnetic_order": "none"}, "notes_on_the_results": {"notes": ["The parameters are for atoms at rest. Velocities are for the γ ray of 77.3 keV. The splitting has the sign of eQVzz, for the ground level's tabulated quadrupole moment Q of +547 mb (Stone, IAEA, INDC(NDS)-0833, 2021).", "At Au the isomer shift comes out as +4.07 mm/s.", "By Löwdin's projections in the DFT code, Au's d orbitals hold 9.60 electrons, and dxy + dx²−y² − (dxz + dyz)/2 − dz² is −0.01, with z along the axis of Vzz. These counts move charge from anions to cations, so they compare only between sites with like neighbours, and to about 0.03 electron. A positive imbalance makes Vzz more positive, but uneven p orbitals, which aren't counted, often outweigh it.", "The isomer shift is against a source in Pt, from the density at the nucleus by a straight line that is fitted to the measured shifts of 12 sites. It misses those by nearly a fifth of their range, so the shift isn't given as a value."]}, "run_times": {"this_property": ["r²SCAN single point with electric field gradients (4 atoms, 16,000 k-points): 61 s on 4 vCPUs (Intel Xeon).", "r²SCAN single point with electric field gradients on a coarser k-mesh as a check (4 atoms, 6,400 k-points): 48 s on 4 vCPUs (Intel Xeon).", "r²SCAN single point (4 atoms, 3,456 k-points): 38 s on 4 vCPUs (AMD EPYC).", "Together these used 9.8 vCPU-minutes."]}}